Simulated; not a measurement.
{"formula": "Ag6AuZn", "space_group": "Amm2", "property": "relaxed structure and formation energy", "method": {"name": "r²SCAN", "program": "dft", "known_error": "On alloys and other crystals with few anions or none in our tests, it missed measured formation enthalpies by 0.05 eV per atom and volumes by 1.5% on average. Its competing phases and elements may have used any of our builds. Put on one zero, their energies agreed within 0.13 meV per atom in nine of ten, but about one magnetic run in fifty ended in another state."}, "notes": ["A learned potential took the relaxation's first steps, and DFT finished it. No distortion of lower symmetry was looked for, except any that an order of spins or orbitals brings, so the crystal may be unstable against one.", "The values with spin–orbit coupling rest on a further run, with no atom moved. All the others leave it out.", "The hull is built from a list of measured and predicted phases of these elements, in the same method. Most of those were relaxed by a learned potential and then loosely by DFT, which in a few left the potential's cell as it was.", "In our tests the cohesive energies of 22 transition metals missed by 0.4 eV per atom on average, and a compound carries its elements' errors in proportion.", "The states at the Fermi level are averaged over about 0.1 eV.", "A label such as Ag1 counts that element's sites, in the structure's order.", "The formation energy is relative to fcc Ag, fcc Au and hcp Zn.", "Our list of phases has no other structure of this formula, so none was compared."], "structure": {"cell": {"a": 4.696, "b": 5.767, "c": 9.997}, "sites": [["Ag", "2a", 0, 0, 0], ["Ag", "2b", 0.5, 0, 0.1649], ["Ag", "4d", 0, 0.2484, 0.75], ["Ag", "4e", 0.5, 0.2491, 0.9133], ["Au", "2a", 0, 0, 0.5047], ["Zn", "2b", 0.5, 0, 0.6612]], "relaxed_in": "r²SCAN", "before_relaxation": {"source": "a calculated one from the Alexandria database", "space_group": "Amm2", "cell": {"a": 4.726, "b": 5.829, "c": 10.188}, "sites": [["Ag", "2a", 0, 0, 0], ["Ag", "2b", 0.5, 0, 0.1636], ["Ag", "4d", 0, 0.2485, 0.7499], ["Ag", "4e", 0.5, 0.2492, 0.9127], ["Au", "2a", 0, 0, 0.5042], ["Zn", "2b", 0.5, 0, 0.6611]]}}, "values": {"formation_energy_eV_per_atom": -0.036, "energy_above_hull_meV_per_atom": 27, "cohesive_energy_eV_per_atom": 2.8, "band_gap_eV": 0.0, "states_at_fermi_level_per_eV_per_atom": 0.28, "unenhanced_sommerfeld_coefficient_mJ_per_K2_per_mol_of_atoms": 0.66, "density_g_per_cm3": 11.16, "volume_Å3_per_atom": 16.92, "magnetic_order": "none", "formation_energy_with_spin_orbit_eV_per_atom": -0.037, "band_gap_with_spin_orbit_eV": 0.0, "states_at_fermi_level_with_spin_orbit_per_eV_per_atom": 0.28, "dimensions_of_bonding": 3, "is_polar": true, "nearest_neighbours_Å": {"Au–Zn": 2.82, "Ag–Au": 2.84, "Ag–Ag": 2.86}, "neighbours": {"Ag1": "10 Ag (2 at 2.87, 2 at 2.88 and 6 at 2.89 Å) and 2 Au at 2.88 Å [anticuboctahedron]", "Ag2": "10 Ag (4 at 2.87, 4 at 2.89 and 2 at 2.90 Å) and 2 Zn at 2.88 Å [anticuboctahedron]", "Ag3": "2 Au at 2.84 and 2.93 Å, 8 Ag at 2.86 to 2.90 Å and 2 Zn at 2.89 Å [anticuboctahedron]", "Ag4": "8 Ag at 2.86 to 2.90 Å, 2 Zn at 2.87 and 2.90 Å and 2 Au at 2.91 Å [anticuboctahedron]", "Au": "2 Zn at 2.82 Å and 10 Ag at 2.84 to 2.93 Å [anticuboctahedron]", "Zn": "2 Au at 2.82 Å and 10 Ag at 2.87 to 2.90 Å [anticuboctahedron]"}, "lowest_mixture_of_other_formulas": [{"formula": "Ag", "share_of_atoms": 0.625}, {"formula": "AgAuZn", "space_group": "P6_3/mmc", "share_of_atoms": 0.375, "formation_energy_eV_per_atom": -0.169, "structure_is_by_analogy": true}], "energy_above_that_mixture_meV_per_atom": 27}, "notes_on_the_results": {"notes": ["The relaxed crystal is itself among the listed phases, one from Alexandria.", "No lower state came from starting with parallel spins."]}, "run_times": {"relaxation_and_ground_state": ["The learned potential PET-MAD, first guess at the structure, which DFT may not use (8 atoms): 15 s on 4 vCPUs (AMD EPYC).", "r²SCAN single point, 5 runs (8 atoms): from 13 s (72 k-points, spin-polarised) to 36 s (672 k-points) on 4 vCPUs (AMD EPYC), summing to 96 s.", "r²SCAN relaxation, 2 runs (8 atoms, 5 steps): 10 s (300 k-points) and 21 s (672 k-points) on 16 vCPUs (AMD EPYC).", "r²SCAN single point with band energies (8 atoms, 336 k-points, bands at 266 k-points): 14 s on 16 vCPUs (AMD EPYC).", "r²SCAN single point with density of states (8 atoms, 150 k-points, 1,200-point k-mesh for the density of states): 29 s on 4 vCPUs (AMD EPYC).", "r²SCAN+SOC single point with density of states (8 atoms, 150 k-points, 1,200-point k-mesh for the density of states): 34 s on 16 vCPUs (AMD EPYC).", "Together these used 30 vCPU-minutes."]}}